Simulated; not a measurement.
{"what": "The passage of one Zn atom through monolayer h-BN with a six-atom hole (one ring).", "series": ["Metals through monolayer h-BN with a six-atom hole (one ring) (the metal changes)", "Zn through openings in monolayer h-BN (the opening changes)", "Zn through sheets with a six-atom hole (one ring) (the sheet changes)"], "method": "Plane-wave PAW DFT in our DFT code, with a smooth cutoff about 510 eV, Gaussian smearing of 0.01 eV, a dipole correction and a search for lower electronic states at each minimum and top. Structures, and every value that names no other method, are from r²SCAN+rVV10 on Γ alone, at its own lattice constant. The values of HSE06+rVV10, rev-vdW-DF2, RPBE are single points at those structures, and not their own minima or saddles. HSE06's rVV10 has our DFT code's own fitted damping. RPBE has no dispersion. The periodic cell is neutral, with one guest, and the sheet free-standing, with no substrate, metal film or field. Energies are static, with no zero-point or thermal terms, and with collinear spin and no spin–orbit coupling.", "search": "The learned potential PET-MAD-S 1.6 proposed the structures: it dropped the atom on up to ten spots of each face (or of one, where they're alike) and put it at 16 random places in the sheet, all within 3.5 Å of the defect's middle. The minima and tops given here were then relaxed in r²SCAN+rVV10, with every atom free and the cell fixed, the tops by a climbing elastic band. The atom was also dropped into the widest channel in r²SCAN+rVV10 itself. The path is the lowest over all those hops, which may be joined through copies by symmetry. Hops that looked far lower than the highest weren't climbed. No path was tried on which the atom stays behind in place of one of the sheet's, so a lower route may exist.", "lab_check": "The barriers are unchecked, as we found no measured one for a metal's passage through a known opening. Against related measurements, mostly on supported sheets or bulk crystals, r²SCAN+rVV10 missed two of our marks. Taking a top under the free atom's energy plus 0.3 eV as passable, it gave 4 of 5 reported outcomes (3 of them inferred with DFT's help), but not the only one that was blocked, Au at bilayer silica. For K on graphene it gave a binding 46% (0.46 eV) stronger, and a height just over 7% lower, than those on graphite, against marks of 25% and 7%. It met our marks on 6 bond lengths in graphene's holes (1.2% off on average; 4 are EXAFS fits of N-doped carbon powders) and on adatoms' sites and magnetism (5 of 6 right, but not Co's site).", "known_errors": "The search can miss a lower path or minimum. A second one, with other random starts and twice the effort, moved 5 of 58 random cases' barriers by over 0.1 eV: one down by 0.4 eV (53%), and four up by 8 to 14%. Another learned potential led DFT to a barrier over 0.1 eV lower in 2 of 27 (by 4 to 5%), and to such a deeper minimum in 1 of 28 (by 7% of its binding). Cells about twice as large moved 10 barriers by 0.05 eV on average (1.5% of their mean, but 45% of the smallest), and their binding energies by up to 7%, though the cases that depend most on the k-mesh weren't among them. In 4 cases VASP, on the same structures, differed by up to 0.02 eV in the barrier (at most 8%) and up to 0.13 eV in the binding energy (29% of that one).", "definitions": "A minimum counts if the guest has pulled none of the sheet's atoms from its place and lies within 4.3 Å of the defect's axis, or else only where no other was found. A landing is the lowest such one that an atom dropped from that side relaxed into, which can lie within the sheet, or at which the proposed paths stopped at over 0.5 Å from the middle on that side, if the way from there has the same top. A barrier is the path's top over that landing, so it leaves out the energy to get away again afterwards. The binding energy is the free atom's and the empty sheet's, less that of the deepest minimum that counts, which needn't lie on the path. A height is over the sheet's middle plane, as that lies about the atom. The solid metal is hcp Zn.", "empty_sheet": {"cell": "B33N33", "unstrained_lattice_constant_A": 2.499, "faces_are_alike": true, "widest_straight_channel_radius_to_the_nuclei_A": 2.84, "buckling_A": 0.01, "cell_moment_muB": {"r²SCAN+rVV10": 0.0, "HSE06+rVV10": 0.0, "rev-vdW-DF2": 0.0, "RPBE": 0.0}, "highest_filled_and_lowest_empty_level_from_the_upper_vacuum_eV": {"r²SCAN+rVV10": [-5.41, -2.42], "HSE06+rVV10": [-6.14, -2.23]}, "about": "This is the lowest form that was found from starts near the plain cut. One whose atoms have hopped to other sites could be lower.", "largest_move_as_the_opening_relaxed_A": 0.33}, "free_atom_moment_muB": {"r²SCAN+rVV10": 0.0, "HSE06+rVV10": 0.0, "rev-vdW-DF2": 0.0, "RPBE": 0.0}, "outcome": "From above the atom relaxes as far as it does from below, so no barrier was found on the way in. What holds it back is the depth of its minimum. In r²SCAN+rVV10 the opening holds the atom 2.3 eV more tightly than the perfect sheet does, so getting away costs more than passing.", "energies": {"barrier_from_above_eV": {"r²SCAN+rVV10": 0.0}, "binding_energy_eV": {"r²SCAN+rVV10": 2.47, "HSE06+rVV10": 2.44, "rev-vdW-DF2": 2.08, "RPBE": 1.66}, "deepest_minimum_over_the_solid_metal_eV": {"r²SCAN+rVV10": -0.78}, "deepest_minimum_over_an_adatom_on_the_perfect_sheet_eV": {"r²SCAN+rVV10": -2.33, "HSE06+rVV10": -2.3, "rev-vdW-DF2": -1.96, "RPBE": -1.76}}, "agreement": {"binding_energy": "The 4 functionals span 0.81 eV (33% of r²SCAN+rVV10's value), and agree on the sign."}, "landing_from_above": {"height_A": 0.01, "nearest_neighbours_A": {"N": [2.0], "B": [2.0]}, "guest_hirshfeld_moment_muB": 0.0, "guest_bader_charge_e": 0.64, "largest_move_of_a_sheet_atom_A": 0.27, "cell_moment_muB": {"r²SCAN+rVV10": 0.0, "HSE06+rVV10": 0.0, "rev-vdW-DF2": 0.0, "RPBE": 0.0}, "highest_filled_and_lowest_empty_level_from_the_upper_vacuum_eV": {"r²SCAN+rVV10": [-4.51, -3.24], "HSE06+rVV10": [-5.09, -3.07]}}, "structures": {"about": "Cartesian positions in Å, from r²SCAN+rVV10, of the guest and of 24 of the sheet's atoms about its way.", "cell": [[14.996, 0.0, 0.0], [-7.498, 12.987, 0.0], [0.0, 0.0, 14.0]], "empty": ["B -1.15 3.59 0.00", "N 0.00 2.84 0.00", "B 2.54 -2.80 0.00", "N 3.76 -3.61 0.00", "N 2.46 -1.42 0.00", "B 2.79 1.61 0.00", "N 3.77 0.70 0.00", "B 1.15 3.59 0.00", "N 2.49 2.91 0.01", "N 1.25 5.06 0.00", "B 3.69 -0.80 0.00", "N 5.00 -1.45 0.00", "B 5.03 1.44 0.00", "B 3.77 3.64 0.01", "N -3.77 0.70 0.00", "B -2.54 -2.80 0.00", "N -1.28 -3.61 0.00", "B -3.69 -0.80 0.00", "N -2.46 -1.42 0.00", "B -2.79 1.61 0.00", "N -2.49 2.91 -0.01", "B 1.27 -5.08 0.00", "B 0.00 -3.22 0.00", "N 1.28 -3.61 0.00"], "landing_from_above": ["Zn 1.15 0.05 0.02", "B -1.16 3.62 -0.01", "N -0.02 2.86 -0.01", "B 2.54 -2.83 0.00", "N 3.76 -3.60 0.00", "N 2.48 -1.44 0.01", "B 2.55 1.49 0.02", "N 3.77 0.73 0.02", "B 1.18 3.57 0.00", "N 2.50 2.89 0.01", "N 1.25 5.05 0.00", "B 3.73 -0.73 0.01", "N 5.00 -1.44 0.01", "B 5.01 1.45 0.01", "B 3.74 3.61 0.01", "N -3.75 0.70 -0.01", "B -2.53 -2.80 0.00", "N -1.29 -3.62 0.00", "B -3.67 -0.79 0.00", "N -2.43 -1.42 0.00", "B -2.78 1.63 -0.01", "N -2.49 2.93 -0.02", "B 1.27 -5.10 -0.01", "B -0.01 -3.26 0.00", "N 1.28 -3.61 -0.01"]}, "run_times": ["relaxation with r²SCAN+rVV10 in our DFT code (2 atoms): 4 s on 8 vCPUs (AMD EPYC).", "starting structures, relaxed by the learned potential PET-MAD-S 1.6 (66 atoms): 75 s on 4 vCPUs (AMD EPYC).", "r²SCAN+rVV10 relaxations in our DFT code, with searches for lower electronic states, 21 runs (66 to 67 atoms): 25 to 425 s each on 16 vCPUs (AMD EPYC, Intel Xeon).", "a search for resting places and paths, by the learned potential PET-MAD-S 1.6 (67 atoms): 154 s on 8 vCPUs (AMD EPYC).", "single points in our DFT code, with searches for lower electronic states, by r²SCAN+rVV10, rev-vdW-DF2, RPBE, 3 runs (1 to 67 atoms): 21 to 102 s each on 16 vCPUs (AMD EPYC, Intel Xeon).", "HSE06+rVV10 single point in our DFT code, started from r²SCAN+rVV10's, with searches for lower electronic states (67 atoms): 18 s on one H100.", "HSE06+rVV10 single point in our DFT code, started from r²SCAN+rVV10's, with searches for lower electronic states, 2 runs (1 to 66 atoms): 19 to 21 s each on one H200.", "r²SCAN+rVV10 relaxation of the solid metal in our DFT code (2 atoms): 8 s on 8 vCPUs (AMD EPYC)."]}